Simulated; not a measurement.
{"material": "ZrO2 with Ce on 12.5% of the cation sites, as a (001) film at -2% biaxial strain", "wanted": "its permittivity, stiffness and piezoelectric constants", "series": ["ZrO2 with n Ce on cation sites, in a cell of 32 formula units, as a (001) film at -2% strain: the number n changes", "Fluorite oxides with 4 Ce on cation sites, in a cell of 32 formula units, as a (001) film at -2% strain: the host changes", "ZrO2 with 4 X on cation sites, in a cell of 32 formula units, as a (001) film at -2% strain: the element X changes", "ZrO2 with 4 Ce on cation sites, in a cell of 32 formula units, as a (001) film: the strain changes"], "method": "Plane-wave PAW DFT in our DFT code, at 0 K, in a neutral periodic cell of 32 formula units, Zr28Ce4O64, with a smooth cutoff centred at 570 eV (510 in HSE06). Structures were searched with the learned potential PET-MAD, and relaxed on the forces of r²SCAN+rVV10. The cations are in one fixed quasi-random arrangement. The search for the tetragonal phase leans against forms in which Hf and Zr lose their eighth bond, so such a form can lie lower. The film is a bulk cell with no surfaces, whose plane is held at this strain from the same composition's stress-free polar phase (positive is tensile). It can stretch and shear out of that plane. The other phases are clamped to that plane, each in the lowest of the orientations that fit it best. One that wasn't found may last in an orientation that fits less well. Values in r²SCAN, PBEsol and LDA are each relaxed again in that functional, on its own lattice. Gaps are between the last filled and the first empty level on four k-points that include Γ, after a search for lower electronic states, and HSE06's are on the r²SCAN+rVV10 structures. Optical permittivities and Born charges are by perturbation theory, on k-points that our DFT code refines. The ions' harmonic response, the stiffness and the Berry phases are by finite differences on the k-point (¼, ¼, ¼).", "definitions": "Permittivities are relative and at fixed strain, stiffnesses are at fixed field, and piezoelectric constants are the proper ones. All are those of one domain, with no part from moving walls, hopping defects or a change of phase. Axes 1, 2 and 3 are x, y and z, which lie along or near each cell's a, b and c. In the polar phase a is the long axis, and c points along the polarisation as counted from the fluorite structure. The tetragonal phase has a cell like the fluorite's, and its fourfold axis is that of its largest shift, which is usually a. d33f is along the normal of the film, with the plane across it clamped. A mean is a third of the trace. Stiffnesses are the slopes of the stress in the strained state, and C13 is that of σ3. The effective polar frequency is that at which one vibration with all the Born charges' strength would give the ions' part of the permittivity. The shifts are means along axis 3, for a field or a strain along it, and linearity is tested only there. Coordinations are Hoppe's effective ones.", "known_errors": ["Mean errors of r²SCAN+rVV10 against measurements at room temperature, with marks that were set beforehand: monoclinic and polar fluorites' static permittivity, 17% on 4 values (mark 25%); bulk yttria-stabilised zirconia's static permittivity, 21% on 4 values (mark 20%) and 44% on 1 change with doping, which misses; doped tetragonal and cubic films' static permittivity, 41% on 6 values (mark 25%), which misses; yttria-stabilised zirconia's optical permittivity, 9% on 1 value (mark 10%).", "For HfO2 and its alloys alone, the sizes were off by these amounts: static permittivity −31 to +145% (8 values).", "For ZrO2 and its alloys alone, the sizes were off by these amounts: static permittivity −11 to +27% (6 values); optical permittivity +9% (1 value).", "Laboratories differ by up to about half on these permittivities. Stiffnesses, piezoelectric constants, strained films and uncompensated vacancies weren't checked against measurements.", "Against denser k-meshes, in one or two doped cells, the semilocal permittivities, stiffnesses and e33 moved by 0.2% at most, and the shears' e by under 2%, but the one k-point splits tetragonal HfO2's two equal principal values by up to 6%.", "In 16 polar cells VASP, along our DFT code's patterns of shifts, differed on average by 2.9% in the ions' part of ε33, 3.7% in e33 and 0.6% in C33.", "In 3 doped hafnias, the standard deviation between two or three quasi-random arrangements was 0 to 2% in the monoclinic phase's mean static permittivity, 1 to 5% in the polar one's, 18 to 39% in the tetragonal one's and 7 to 43% in e33.", "In 5 doped zirconias, the standard deviation between two or three quasi-random arrangements was 0 to 1% in the monoclinic phase's mean static permittivity, 1 to 10% in the polar one's, 2 to 7% in the tetragonal one's and 3 to 32% in e33."], "phases": {"polar orthorhombic (Pca2₁)": {"mean_static_permittivity": {"r²SCAN+rVV10": 26.4, "r²SCAN": 27.0, "PBEsol": 28.0, "LDA": 27.0}, "static_permittivity_normal_to_the_film": {"r²SCAN+rVV10": 30.9, "r²SCAN": 31.4, "PBEsol": 32.4, "LDA": 32.3}, "static_permittivity_11_22_33": {"r²SCAN+rVV10": [22.0, 26.3, 30.9], "r²SCAN": [22.5, 27.0, 31.4], "PBEsol": [23.3, 28.2, 32.4], "LDA": [22.0, 26.8, 32.3]}, "mean_optical_permittivity": {"r²SCAN+rVV10": 5.31, "r²SCAN": 5.29, "PBEsol": 5.83, "LDA": 5.81}, "e33_C_per_m2": {"r²SCAN+rVV10": -1.08, "r²SCAN": -0.81, "PBEsol": -0.92, "LDA": -1.16}, "e31_C_per_m2": {"r²SCAN+rVV10": -0.57, "r²SCAN": -0.7, "PBEsol": -0.37, "LDA": 0.01}, "e32_C_per_m2": {"r²SCAN+rVV10": -1.87, "r²SCAN": -1.77, "PBEsol": -1.71, "LDA": -1.75}, "e15_C_per_m2": {"r²SCAN+rVV10": 0.04, "r²SCAN": 0.01, "PBEsol": 0.07, "LDA": 0.15}, "e24_C_per_m2": {"r²SCAN+rVV10": 0.85, "r²SCAN": 0.85, "PBEsol": 0.9, "LDA": 0.96}, "d33f_pm_per_V": {"r²SCAN+rVV10": -2.7, "r²SCAN": -2.0, "PBEsol": -2.33, "LDA": -2.78}, "C11_C22_C33_GPa": {"r²SCAN+rVV10": [411, 384, 404], "r²SCAN": [399, 386, 406], "PBEsol": [397, 376, 398], "LDA": [422, 396, 422]}, "C23_C13_C12_GPa": {"r²SCAN+rVV10": [152, 144, 189], "r²SCAN": [152, 137, 181], "PBEsol": [152, 144, 185], "LDA": [162, 162, 202]}, "C44_C55_C66_GPa": {"r²SCAN+rVV10": [85, 88, 128], "r²SCAN": [83, 84, 124], "PBEsol": [78, 82, 121], "LDA": [81, 87, 128]}, "gap_eV": {"r²SCAN+rVV10": 2.39, "r²SCAN": 2.35, "PBEsol": 2.1, "LDA": 2.16, "HSE06": 3.99}, "lattice_constants_A": {"r²SCAN+rVV10": [5.2, 5.01, 5.216], "r²SCAN": [5.217, 5.021, 5.226], "PBEsol": [5.184, 5.0, 5.204], "LDA": [5.138, 4.967, 5.171]}, "what_explains_them_in_r²SCAN+rVV10": {"angles_deg": [89.6, 90.0, 90.0], "volume_per_cation_site_A3": 33.97, "density_g_per_cm3": 6.322, "by_element": {"Ce": {"coordination": 6.8, "bond_A": 2.259, "bader_charge_e": 2.41, "mean_born_charge_e": 5.59, "shift_against_O_pm_per_MV_per_cm": 1.38, "shift_against_O_pm_per_percent_of_strain": -1.38}, "Zr": {"coordination": 6.8, "bond_A": 2.135, "bader_charge_e": 2.69, "mean_born_charge_e": 5.44, "shift_against_O_pm_per_MV_per_cm": 1.01, "shift_against_O_pm_per_percent_of_strain": -0.86}, "O": {"coordination": 3.4, "bond_A": 2.145, "bader_charge_e": -1.33, "mean_born_charge_e": -2.73}}, "mean_stress_in_the_plane_GPa": -9.1, "anions'_mean_polar_shift_A": 0.276, "effective_polar_frequency_per_cm": 301, "ions'_part_of_the_permittivity_33": {"linear": 25.6, "between fields of ±1 MV/cm": 25.7}, "with_the_ions_clamped": {"e33_C_per_m2": 0.69, "C33_GPa": 432}, "ions'_part_of_e33_C_per_m2": {"linear": -1.77, "between strains of ±0.5%": -1.77}}}, "tetragonal (P4₂/nmc)": {"orientation": "It has its fourfold axis along the film's normal.", "mean_static_permittivity": {"r²SCAN+rVV10": 43.0, "r²SCAN": 50.0, "PBEsol": 44.5, "LDA": 35.9}, "static_permittivity_normal_to_the_film": {"r²SCAN+rVV10": 20.7, "r²SCAN": 20.5, "PBEsol": 22.6, "LDA": 23.5}, "static_permittivity's_principal_values": {"r²SCAN+rVV10": [20.7, 48.6, 59.6], "r²SCAN": [20.5, 56.5, 73.1], "PBEsol": [22.6, 50.4, 60.4], "LDA": [23.5, 40.3, 44.0]}, "mean_optical_permittivity": {"r²SCAN+rVV10": 5.36, "r²SCAN": 5.33, "PBEsol": 5.91, "LDA": 5.92}, "gap_eV": {"r²SCAN+rVV10": 2.61, "r²SCAN": 2.55, "PBEsol": 2.32, "LDA": 2.39, "HSE06": 4.09}, "lattice_constants_A": {"r²SCAN+rVV10": [5.2, 5.01, 5.248], "r²SCAN": [5.217, 5.021, 5.277], "PBEsol": [5.184, 5.0, 5.219], "LDA": [5.138, 4.967, 5.151]}, "share_of_Hf_and_Zr_with_eight_bonds_of_those_that_vacancies_allow": {"r²SCAN+rVV10": 1.0, "r²SCAN": 1.0, "PBEsol": 1.0, "LDA": 1.0}, "what_explains_them_in_r²SCAN+rVV10": {"angles_deg": [89.9, 90.0, 90.0], "volume_per_cation_site_A3": 34.18, "density_g_per_cm3": 6.282, "by_element": {"Ce": {"coordination": 7.6, "bond_A": 2.297, "bader_charge_e": 2.41, "mean_born_charge_e": 5.46, "shift_against_O_pm_per_MV_per_cm": 0.58}, "Zr": {"coordination": 6.6, "bond_A": 2.153, "bader_charge_e": 2.69, "mean_born_charge_e": 5.51, "shift_against_O_pm_per_MV_per_cm": 0.59}, "O": {"coordination": 3.4, "bond_A": 2.17, "bader_charge_e": -1.33, "mean_born_charge_e": -2.75}}, "mean_stress_in_the_plane_GPa": -2.5, "anions'_mean_tetragonal_shift_along_a_b_c_A": [0.04, 0.03, 0.25], "effective_polar_frequency_per_cm": 224, "ions'_part_of_the_permittivity_33": {"linear": 15.6, "between fields of ±1 MV/cm": 15.6}}}, "monoclinic (P2₁/c)": {"orientation": "It has its long axis (when stress-free) along the film's normal and its twofold axis in the film's plane.", "mean_static_permittivity": {"r²SCAN+rVV10": 22.0, "r²SCAN": 22.2, "PBEsol": 22.3, "LDA": 21.4}, "static_permittivity_normal_to_the_film": {"r²SCAN+rVV10": 19.4, "r²SCAN": 19.7, "PBEsol": 20.5, "LDA": 19.7}, "static_permittivity's_principal_values": {"r²SCAN+rVV10": [19.3, 20.8, 25.9], "r²SCAN": [19.4, 21.1, 26.1], "PBEsol": [20.3, 21.0, 25.7], "LDA": [19.7, 20.1, 24.6]}, "mean_optical_permittivity": {"r²SCAN+rVV10": 5.11, "r²SCAN": 5.08, "PBEsol": 5.59, "LDA": 5.59}, "gap_eV": {"r²SCAN+rVV10": 2.56, "r²SCAN": 2.54, "PBEsol": 2.29, "LDA": 2.31, "HSE06": 4.15}, "lattice_constants_A": {"r²SCAN+rVV10": [5.2, 5.01, 5.455], "r²SCAN": [5.217, 5.021, 5.478], "PBEsol": [5.184, 5.0, 5.448], "LDA": [5.138, 4.967, 5.391]}, "what_explains_them_in_r²SCAN+rVV10": {"angles_deg": [90.0, 98.2, 90.0], "volume_per_cation_site_A3": 35.16, "density_g_per_cm3": 6.107, "by_element": {"Ce": {"coordination": 6.5, "bond_A": 2.249, "bader_charge_e": 2.41, "mean_born_charge_e": 5.49, "shift_against_O_pm_per_MV_per_cm": 0.67}, "Zr": {"coordination": 6.6, "bond_A": 2.13, "bader_charge_e": 2.68, "mean_born_charge_e": 5.39, "shift_against_O_pm_per_MV_per_cm": 0.52}, "O": {"coordination": 3.3, "bond_A": 2.143, "bader_charge_e": -1.32, "mean_born_charge_e": -2.7}}, "mean_stress_in_the_plane_GPa": -6.7, "effective_polar_frequency_per_cm": 330, "ions'_part_of_the_permittivity_33": {"linear": 14.4, "between fields of ±1 MV/cm": 14.4}}}}, "changes": {"from": "ZrO2 with Ce on 12.5% of the cation sites, as a (001) film at 0% biaxial strain", "the polar phase's static permittivity normal to the film": {"r²SCAN+rVV10": -0.7, "r²SCAN": -1.1, "PBEsol": -0.4, "LDA": 1.0, "methods_agree_on_the_sign": "no"}, "the polar phase's e33, in C/m²": {"r²SCAN+rVV10": 0.74, "r²SCAN": 0.77, "PBEsol": 0.73, "LDA": 0.71, "methods_agree_on_the_sign": "yes"}, "the polar phase's d33 with its plane clamped, in pm/V": {"r²SCAN+rVV10": 2.3, "r²SCAN": 2.27, "PBEsol": 2.3, "LDA": 2.24, "methods_agree_on_the_sign": "yes"}, "the monoclinic phase's static permittivity normal to the film, with its long axis (when stress-free) along the film's normal and its twofold axis in the film's plane": {"r²SCAN+rVV10": 1.0, "r²SCAN": 1.0, "PBEsol": 1.6, "LDA": 1.9, "methods_agree_on_the_sign": "yes"}}, "r²SCAN+rVV10_structure_of_the_polar_phase": {"cell_A": [[10.401, 0.0, 0.0], [0.0, 10.02, 0.0], [0.003, 0.081, 10.431]], "fractional_positions": {"Ce": "0.9892 0.9998 0.9938; 0.7582 0.5001 0.7424; 0.4913 0.4983 0.4919; 0.5088 0.2463 0.2405", "Zr": "0.9858 0.9902 0.5023; 0.0172 0.7566 0.7498; 0.0163 0.7571 0.2505; 0.9835 0.4903 0.0023; 0.9874 0.4887 0.4957; 0.0171 0.2630 0.7484; 0.0163 0.2586 0.2539; 0.7634 0.9907 0.7477; 0.7701 0.9869 0.2535; 0.7345 0.7625 0.0074; 0.7356 0.7626 0.5013; 0.7664 0.4890 0.2502; 0.7355 0.2621 0.9958; 0.7359 0.2517 0.4976; 0.4812 0.9886 0.0008; 0.4828 0.9857 0.5062; 0.5162 0.7630 0.7594; 0.5156 0.7628 0.2505; 0.4865 0.4965 0.9985; 0.5136 0.2547 0.7499; 0.2645 0.9903 0.7508; 0.2633 0.9863 0.2552; 0.2338 0.7555 0.0004; 0.2309 0.7586 0.5039; 0.2671 0.4893 0.7511; 0.2609 0.4934 0.2474; 0.2359 0.2637 0.0016; 0.2353 0.2571 0.5019", "O": "0.8646 0.8531 0.8724; 0.8818 0.8498 0.6250; 0.8705 0.8504 0.3763; 0.8787 0.8502 0.1301; 0.9354 0.5925 0.8257; 0.8229 0.5887 0.5518; 0.9338 0.5859 0.3133; 0.8161 0.5897 0.0708; 0.8748 0.3482 0.8766; 0.8859 0.3505 0.6187; 0.8690 0.3511 0.3733; 0.8829 0.3549 0.1260; 0.9311 0.0889 0.8000; 0.8145 0.0806 0.5623; 0.9368 0.0865 0.3210; 0.8146 0.0955 0.0772; 0.6176 0.9006 0.8790; 0.6302 0.8931 0.6284; 0.6189 0.8908 0.3798; 0.6304 0.8997 0.1297; 0.6760 0.6649 0.8415; 0.5876 0.6528 0.6012; 0.6738 0.6515 0.3333; 0.5666 0.6635 0.0764; 0.6109 0.3894 0.8752; 0.6328 0.3784 0.6216; 0.6269 0.3876 0.3698; 0.6348 0.3978 0.1184; 0.6863 0.1611 0.8135; 0.5651 0.1532 0.5696; 0.6855 0.1496 0.3243; 0.5698 0.1589 0.0507; 0.3671 0.8554 0.8785; 0.3816 0.8510 0.6296; 0.3672 0.8445 0.3788; 0.3813 0.8552 0.1267; 0.4333 0.5903 0.8220; 0.3177 0.5940 0.5759; 0.4285 0.5903 0.3022; 0.3152 0.5904 0.0653; 0.3669 0.3533 0.8729; 0.3783 0.3479 0.6268; 0.3592 0.3576 0.3726; 0.3782 0.3638 0.1170; 0.4294 0.0876 0.8212; 0.3150 0.0863 0.5742; 0.4300 0.0744 0.3309; 0.3244 0.0989 0.0845; 0.1221 0.8868 0.8692; 0.1314 0.8947 0.6247; 0.1173 0.8930 0.3767; 0.1379 0.8888 0.1287; 0.1840 0.6566 0.8204; 0.0666 0.6568 0.5733; 0.1799 0.6562 0.3271; 0.0662 0.6594 0.0720; 0.1195 0.3952 0.8751; 0.1335 0.3945 0.6246; 0.1169 0.3922 0.3741; 0.1311 0.3984 0.1244; 0.1757 0.1511 0.8340; 0.0678 0.1589 0.5712; 0.1851 0.1571 0.3246; 0.0741 0.1671 0.0818"}}, "notes_on_the_results": {"doubts": ["In every method the monoclinic cell lies 40 to 45% of the way from the pure phase to the tetragonal phase, so its permittivity can be far from an undistorted one's."]}, "run_times": ["one phase's search with PET-MAD, and its r²SCAN+rVV10 relaxations in our DFT code, 3 runs (96 atoms): 232 to 311 s each on 4 vCPUs (AMD EPYC).", "one phase's search with PET-MAD, and its r²SCAN+rVV10 relaxations in our DFT code, 3 runs (96 atoms): 150 to 179 s each on 8 vCPUs (AMD EPYC).", "one phase's r²SCAN+rVV10 relaxations in our DFT code as a clamped film, with starts and steps from PET-MAD, 3 runs (96 atoms): 139 to 442 s each on 8 vCPUs (AMD EPYC).", "r²SCAN+rVV10 relaxations and responses to fields and strains, for 3 phases, in our DFT code (96 atoms): 5,247 s on 16 vCPUs (Intel Xeon).", "the phases relaxed again in r²SCAN, in our DFT code, with steps from PET-MAD (96 atoms): 181 s on 8 vCPUs (AMD EPYC).", "r²SCAN relaxations and responses to fields and strains, for 3 phases, in our DFT code (96 atoms): 2,260 s on 16 vCPUs (Intel Xeon).", "the phases relaxed again in PBEsol, in our DFT code, with steps from PET-MAD (96 atoms): 218 s on 8 vCPUs (Intel Xeon).", "PBEsol relaxations and responses to fields and strains, for 3 phases, in our DFT code (96 atoms): 1,245 s on 16 vCPUs (AMD EPYC).", "the phases relaxed again in LDA, in our DFT code, with steps from PET-MAD (96 atoms): 334 s on 8 vCPUs (Intel Xeon).", "LDA relaxations and responses to fields and strains, for 3 phases, in our DFT code (96 atoms): 1,115 s on 16 vCPUs (AMD EPYC).", "HSE06 single points in our DFT code, with a search for lower electronic states (96 atoms): 33 s on one H100."]}